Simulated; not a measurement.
{"formula": "K2BaCeF8", "space_group": "I-4m2", "property": "relaxed structure and formation energy", "method": {"name": "r²SCAN", "program": "dft", "known_error": "On oxides and halides in our tests, it missed measured formation enthalpies by 0.07 eV per atom and volumes by 1% on average. Its competing phases and elements may have used any of our builds. Put on one zero, their energies agreed within 0.13 meV per atom in nine of ten, but about one magnetic run in fifty ended in another state."}, "notes": ["A learned potential took the relaxation's first steps, and DFT finished it. No distortion of lower symmetry was looked for, except any that an order of spins or orbitals brings, so the crystal may be unstable against one.", "The hull is built from a list of measured and predicted phases of these elements, in the same method. Most of those were relaxed by a learned potential and then loosely by DFT, which in a few left the potential's cell as it was.", "A label such as K1 counts that element's sites, in the structure's order.", "The formation energy is relative to bcc K, bcc Ba, fcc Ce and F₂ molecules.", "Our list of phases has no other structure of this formula, so none was compared.", "The gap of a halide in r²SCAN is typically 25 to 35% too narrow, by our tests."], "structure": {"cell": {"a": 5.986, "c": 11.716}, "sites": [["K", "2a", 0, 0, 0], ["K", "2c", 0, 0.5, 0.25], ["Ba", "2b", 0, 0, 0.5], ["Ce", "2d", 0, 0.5, 0.75], ["F", "16j", 0.2181, 0.2777, 0.6368]], "relaxed_in": "r²SCAN", "before_relaxation": {"source": "a calculated one from the Alexandria database", "space_group": "I-4m2", "cell": {"a": 6.075, "c": 11.833}, "sites": [["K", "2a", 0, 0, 0], ["K", "2c", 0, 0.5, 0.25], ["Ba", "2b", 0, 0, 0.5], ["Ce", "2d", 0, 0.5, 0.75], ["F", "16j", 0.2164, 0.2786, 0.637]]}}, "values": {"formation_energy_eV_per_atom": -3.779, "energy_above_hull_meV_per_atom": 3, "cohesive_energy_eV_per_atom": 5.01, "band_gap_eV": 3.07, "gap_is_direct": false, "least_direct_gap_eV": 3.1, "density_g_per_cm3": 4.02, "volume_Å3_per_atom": 17.49, "magnetic_order": "none", "dimensions_of_bonding": 3, "is_polar": false, "nearest_neighbours_Å": {"Ce–F": 2.29, "Ba–F": 2.65, "K–F": 2.68}, "neighbours": {"K1": "8 F at 2.68 Å [KF₈ cube]", "K2": "8 F at 2.71 Å [distorted KF₈ cube]", "Ba": "8 F at 2.65 Å [distorted BaF₈ cube]", "Ce": "8 F at 2.29 Å [CeF₈ cube]", "F": "1 Ce at 2.29 Å, 1 Ba at 2.65 Å and 2 K at 2.68 and 2.71 Å"}, "lowest_mixture_of_other_formulas": [{"formula": "K2CeF6", "space_group": "P-62m", "share_of_atoms": 0.75, "formation_energy_eV_per_atom": -3.648, "structure_is_from": "the Materials Project"}, {"formula": "BaF2", "space_group": "Fm-3m", "share_of_atoms": 0.25, "formation_energy_eV_per_atom": -4.183, "structure_is_from": "the Materials Project"}], "energy_above_that_mixture_meV_per_atom": 3}, "notes_on_the_results": {"notes": ["Through its 8 F, Ba shares edges with 4 Ce. Through its 8 F, Ce shares edges with 4 Ba. That count leaves out K.", "The relaxed crystal is itself among the listed phases, one from Alexandria.", "No moments survive from a start with parallel spins.", "The band gap is indirect, from Γ to the zone-boundary point k = (0, 0, 1). The least direct gap lies at Γ. Here k is in the reciprocal axes of the conventional cell."]}, "run_times": {"relaxation_and_ground_state": ["The learned potential PET-MAD, first guess at the structure, which DFT may not use (12 atoms): 13 s on 4 vCPUs (AMD EPYC).", "r²SCAN single point, 2 runs (12 atoms): 13 s (75 k-points, spin-polarised) and 15 s (200 k-points) on 4 vCPUs (AMD EPYC).", "r²SCAN relaxation (12 atoms, 75 k-points, 5 steps): 17 s on 4 vCPUs (AMD EPYC).", "r²SCAN single point with band energies, 2 runs (12 atoms, 75 k-points): 18 s (bands at 49 k-points) and 18 s (bands at 39 k-points) on 4 vCPUs (AMD EPYC).", "Together these used 6.3 vCPU-minutes."]}}